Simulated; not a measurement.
{"material": "Ag(111) on Al₂O₃(11−20) (corundum structure)", "family": "metal films on oxides and halides", "design": {"metal": "Ag(111)", "substrate": "Al2O3(11-20)"}, "interface": "Ag(111) on Al₂O₃(11−20) (corundum structure)", "metal_structure": "fcc", "model": "A clean film on a clean face, at 0 K. It is strained to a common cell with at least six of its atoms to a layer, and never to a smaller one or a multiple of that, even where the two lattices match, so it usually meets the face at many different sites. The work of adhesion is the work to part them, or twice the metal's surface energy if that is less. The contact angle follows from it by the Young–Dupré equation.", "method": "r²SCAN+rVV10 with PAW at 450 eV, in the DFT code. The learned potential PET-MAD searched for the face's reconstruction and the film's placing, and DFT relaxed the lowest that it found, with the ceramic's lower half held and the film's outer layers rigid. There is no dipole correction. Each material's crystal and surface energy, and an insulator's band edges, were calculated once beforehand, and aren't among this design's timed runs.", "check_against_measurements": {"summary": "The work of adhesion was compared with published wetting, mostly read at second hand (Harding 1970, Ogino 1973, Li 1992, Gladkikh 2015, and others). Nearly all is of liquid drops, whose works were divided by 0.78, the median ratio of the liquids' measured tensions to the calculated surface energies. On 46 pairs, changes were 0.73 J/m² off, against 0.84 for predicting none, but changes of substrate alone were no better than predicting none, and Fe, Co and Ni on silica came out about 1 J/m² too low. So the least change is supported only for a change of metal. A single contact angle, fitted to all pairs, does better, at 0.60. Pairs that reacted in the laboratory were left out, though some are allowed here, such as Ti on MgO. The angle was not scored, and the height and the barrier are unchecked. Three pairs that were found later, on Y₂O₃ and BaTiO₃, were missed by 0.4 to 0.6 J/m², and leave those figures nearly as they are. Only 16 of the listed crystals were compared, so the rest are unchecked, as are films of Sb, Bi and compounds.", "properties": {"work of adhesion": {"bar": "missed, with an error in a change of 0.73 J/m² where at most 0.45 was allowed, and 73% of signs right where 80% were needed", "least_change_taken_as_resolved": "0.8 J/m²"}}, "failed": {"a work of adhesion's change between two substrates": "an error in a change of 0.68 J/m², against a bar of 0.45 and 0.60 for predicting no change"}}, "work_of_adhesion_J_per_m2": 0.74, "work_to_part_J_per_m2": 0.74, "work_to_part_before_sides_relax_J_per_m2": 0.82, "work_to_part_by_PET_MAD_J_per_m2": 0.37, "given_back_as_sides_relax_J_per_m2": {"film": 0.01, "ceramic": 0.07}, "contact_angle_degrees": 114, "metal_surface_energy_J_per_m2": 1.24, "ceramic_surface_energy_mean_of_both_faces_J_per_m2": 2.51, "first_layer_above_highest_ceramic_atom_angstrom": 2.21, "first_layer_to_nearest_ceramic_atom": {"Ag–O": {"least_angstrom": 2.32, "mean_angstrom": 2.79, "film_atoms": 10, "film_atoms_near_the_least": 5, "near_means_within_angstrom": 0.35}, "Ag–Al": {"least_angstrom": 3.25, "mean_angstrom": 3.41, "film_atoms": 10, "film_atoms_near_the_least": 10, "near_means_within_angstrom": 0.35}}, "in_the_top_angstrom_of_a_cell_of_the_bare_face": "3 O and 4 Al", "area_angstrom2": 71.2, "film_principal_strains": [0.0545, -0.0615], "angle_as_laid_between_film_shortest_in_plane_bond_and_face_shortest_repeat_degrees": 27.2, "k_mesh": [5, 2, 1], "electron_barrier_with_HSE06_edges_eV": 3.02, "ceramic_HSE06_gap_on_its_mesh_eV": 8.16, "barrier_range_over_the_middle_atoms_eV": 0.32, "barrier_definition": "The bulk's HSE06 conduction edge, lined up on the electrostatic potential at the slab's middle atoms, less the slab's r²SCAN+rVV10 Fermi level. The range is the span of those atoms' line-ups. That span is between single sites of a thin, relaxed slab, and isn't the mean's error. In 173 test designs the innermost atoms alone moved the mean by at most about 0.25 eV.", "bulk_HSE06_and_r2SCAN_edges_seconds_on_16_CPUs": 27, "structure_relaxed_by_PET_MAD": {"cell_angstrom": [[0.521, 5.094, 0.0], [-13.972, 0.0, 0.0], [0.0, 0.0, 29.34]], "elements": ["O", "O", "O", "O", "O", "O", "Al", "Al", "Al", "Al", "Al", "Al", "Al", "Al", "O", "O", "O", "O", "O", "O", "O", "O", "O", "O", "O", "O", "Al", "Al", "Al", "Al", "Al", "Al", "Al", "Al", "O", "O", "O", "O", "O", "O", "O", "O", "O", "O", "O", "O", "Al", "Al", "Al", "Al", "Al", "Al", "Al", "Al", "O", "O", "O", "O", "O", "O", "O", "O", "O", "O", "O", "O", "Al", "Al", "Al", "Al", "Al", "Al", "Al", "Al", "O", "O", "O", "O", "O", "O", "Ag", "Ag", "Ag", "Ag", "Ag", "Ag", "Ag", "Ag", "Ag", "Ag", "Ag", "Ag", "Ag", "Ag", "Ag", "Ag", "Ag", "Ag", "Ag", "Ag", "Ag", "Ag", "Ag", "Ag", "Ag", "Ag", "Ag", "Ag", "Ag", "Ag", "Ag", "Ag", "Ag", "Ag", "Ag", "Ag", "Ag", "Ag", "Ag", "Ag"], "positions_angstrom": [[-1.228, 5.091, 5.5], [-8.213, 5.091, 5.5], [-4.003, 1.808, 5.752], [-10.989, 1.808, 5.752], [-5.955, 3.285, 5.753], [-12.941, 3.285, 5.753], [-2.392, 1.327, 6.387], [-9.378, 1.327, 6.387], [-0.582, 3.762, 6.388], [-7.568, 3.762, 6.388], [-4.218, 3.486, 6.476], [-11.204, 3.486, 6.476], [-5.741, 1.606, 6.475], [-12.727, 1.606, 6.475], [-0.517, 1.777, 7.044], [-7.503, 1.777, 7.044], [-2.457, 3.316, 7.046], [-9.443, 3.316, 7.046], [-4.719, 5.094, 7.277], [-11.705, 5.094, 7.277], [-4.98, 2.546, 7.971], [-11.966, 2.546, 7.971], [-0.229, 4.333, 8.097], [-7.215, 4.333, 8.097], [-2.744, 0.761, 8.097], [-9.729, 0.761, 8.097], [-5.553, 4.073, 8.82], [-12.538, 4.073, 8.82], [-4.406, 1.021, 8.821], [-11.392, 1.021, 8.821], [-0.939, 1.064, 8.76], [-7.925, 1.064, 8.76], [-2.034, 4.03, 8.76], [-9.02, 4.03, 8.76], [-6.23, 0.78, 9.521], [-13.216, 0.78, 9.521], [-3.728, 4.314, 9.521], [-10.714, 4.314, 9.521], [-1.486, 2.547, 9.713], [-8.472, 2.547, 9.713], [-1.748, -0.001, 10.295], [-8.734, 0.001, 10.297], [-3.995, 1.759, 10.5], [-10.98, 1.76, 10.503], [-5.964, 3.334, 10.5], [-12.948, 3.335, 10.501], [-2.3, 1.49, 11.201], [-9.282, 1.492, 11.207], [-0.676, 3.603, 11.201], [-7.66, 3.605, 11.202], [-4.152, 3.583, 11.16], [-11.135, 3.584, 11.16], [-5.806, 1.51, 11.165], [-12.794, 1.513, 11.159], [-0.491, 1.781, 11.892], [-7.478, 1.785, 11.9], [-2.483, 3.31, 11.893], [-9.468, 3.315, 11.899], [-4.717, 5.093, 12.063], [-11.703, 5.096, 12.063], [-4.983, 2.544, 12.751], [-11.969, 2.548, 12.756], [-0.267, 4.317, 12.949], [-7.251, 4.32, 12.955], [-2.706, 0.78, 12.962], [-9.691, 0.786, 12.968], [-5.483, 4.122, 13.557], [-12.474, 4.125, 13.552], [-4.47, 0.975, 13.575], [-11.463, 0.977, 13.564], [-0.879, 1.168, 13.564], [-7.856, 1.18, 13.578], [-2.101, 3.923, 13.564], [-9.08, 3.937, 13.571], [-6.242, 0.72, 14.265], [-13.245, 0.711, 14.268], [-3.711, 4.365, 14.26], [-10.697, 4.384, 14.266], [-1.471, 2.553, 14.468], [-8.468, 2.56, 14.485], [-3.242, 7.757, 16.646], [-2.081, 5.265, 16.767], [-5.98, 7.806, 16.677], [-4.89, 5.236, 16.763], [-8.796, 7.7, 16.732], [-7.685, 5.172, 16.807], [-11.581, 7.747, 16.721], [-10.447, 5.193, 16.752], [-14.381, 7.808, 16.741], [-13.258, 5.207, 16.759], [-3.42, 4.277, 19.104], [-1.744, 6.849, 19.109], [-6.209, 4.273, 19.126], [-4.533, 6.834, 19.093], [-9.019, 4.253, 19.124], [-7.324, 6.831, 19.115], [-11.804, 4.281, 19.116], [-10.127, 6.821, 19.093], [-14.596, 4.285, 19.103], [-12.931, 6.837, 19.105], [-3.096, 5.892, 21.487], [-1.959, 3.345, 21.487], [-5.89, 5.892, 21.487], [-4.754, 3.345, 21.487], [-8.685, 5.892, 21.487], [-7.548, 3.345, 21.487], [-11.479, 5.892, 21.487], [-10.342, 3.345, 21.487], [-14.273, 5.892, 21.487], [-13.137, 3.345, 21.487], [-2.922, 7.59, 23.84], [-1.786, 5.043, 23.84], [-5.717, 7.59, 23.84], [-4.58, 5.043, 23.84], [-8.511, 7.59, 23.84], [-7.374, 5.043, 23.84], [-11.306, 7.59, 23.84], [-10.169, 5.043, 23.84], [-14.1, 7.59, 23.84], [-12.963, 5.043, 23.84]]}, "structure_relaxed_by_DFT": {"cell_angstrom": [[0.521, 5.094, 0.0], [-13.972, 0.0, 0.0], [0.0, 0.0, 29.34]], "elements": ["O", "O", "O", "O", "O", "O", "Al", "Al", "Al", "Al", "Al", "Al", "Al", "Al", "O", "O", "O", "O", "O", "O", "O", "O", "O", "O", "O", "O", "Al", "Al", "Al", "Al", "Al", "Al", "Al", "Al", "O", "O", "O", "O", "O", "O", "O", "O", "O", "O", "O", "O", "Al", "Al", "Al", "Al", "Al", "Al", "Al", "Al", "O", "O", "O", "O", "O", "O", "O", "O", "O", "O", "O", "O", "Al", "Al", "Al", "Al", "Al", "Al", "Al", "Al", "O", "O", "O", "O", "O", "O", "Ag", "Ag", "Ag", "Ag", "Ag", "Ag", "Ag", "Ag", "Ag", "Ag", "Ag", "Ag", "Ag", "Ag", "Ag", "Ag", "Ag", "Ag", "Ag", "Ag", "Ag", "Ag", "Ag", "Ag", "Ag", "Ag", "Ag", "Ag", "Ag", "Ag", "Ag", "Ag", "Ag", "Ag", "Ag", "Ag", "Ag", "Ag", "Ag", "Ag"], "positions_angstrom": [[-1.228, 5.091, 5.5], [-8.213, 5.091, 5.5], [-4.003, 1.808, 5.752], [-10.989, 1.808, 5.752], [-5.955, 3.285, 5.753], [-12.941, 3.285, 5.753], [-2.392, 1.327, 6.387], [-9.378, 1.327, 6.387], [-0.582, 3.762, 6.388], [-7.568, 3.762, 6.388], [-4.218, 3.486, 6.476], [-11.204, 3.486, 6.476], [-5.741, 1.606, 6.475], [-12.727, 1.606, 6.475], [-0.517, 1.777, 7.044], [-7.503, 1.777, 7.044], [-2.457, 3.316, 7.046], [-9.443, 3.316, 7.046], [-4.719, 5.094, 7.277], [-11.705, 5.094, 7.277], [-4.98, 2.546, 7.971], [-11.966, 2.546, 7.971], [-0.229, 4.333, 8.097], [-7.215, 4.333, 8.097], [-2.744, 0.761, 8.097], [-9.729, 0.761, 8.097], [-5.553, 4.073, 8.82], [-12.538, 4.073, 8.82], [-4.406, 1.021, 8.821], [-11.392, 1.021, 8.821], [-0.939, 1.064, 8.76], [-7.925, 1.064, 8.76], [-2.034, 4.03, 8.76], [-9.02, 4.03, 8.76], [-6.23, 0.78, 9.521], [-13.216, 0.78, 9.521], [-3.728, 4.314, 9.521], [-10.714, 4.314, 9.521], [-1.486, 2.547, 9.713], [-8.472, 2.547, 9.713], [-1.746, -0.002, 10.277], [-8.732, 0.003, 10.279], [-3.991, 1.761, 10.476], [-10.976, 1.762, 10.482], [-5.968, 3.332, 10.477], [-12.953, 3.333, 10.481], [-2.3, 1.487, 11.205], [-9.283, 1.491, 11.215], [-0.674, 3.604, 11.212], [-7.658, 3.609, 11.209], [-4.155, 3.581, 11.169], [-11.142, 3.585, 11.175], [-5.804, 1.513, 11.171], [-12.788, 1.511, 11.173], [-0.491, 1.779, 11.877], [-7.478, 1.788, 11.882], [-2.48, 3.308, 11.875], [-9.466, 3.318, 11.882], [-4.719, 5.093, 12.036], [-11.706, 5.095, 12.048], [-4.978, 2.546, 12.707], [-11.966, 2.548, 12.715], [-0.264, 4.316, 12.937], [-7.243, 4.33, 12.923], [-2.715, 0.764, 12.916], [-9.694, 0.783, 12.94], [-5.486, 4.116, 13.563], [-12.47, 4.109, 13.583], [-4.469, 0.974, 13.557], [-11.463, 0.983, 13.573], [-0.877, 1.153, 13.556], [-7.85, 1.18, 13.574], [-2.107, 3.918, 13.562], [-9.078, 3.944, 13.563], [-6.229, 0.735, 14.229], [-13.234, 0.726, 14.238], [-3.72, 4.358, 14.229], [-10.698, 4.372, 14.238], [-1.507, 2.527, 14.433], [-8.451, 2.571, 14.454], [-3.271, 7.774, 16.61], [-2.113, 5.276, 16.692], [-6.014, 7.821, 16.606], [-4.921, 5.254, 16.709], [-8.842, 7.715, 16.662], [-7.71, 5.191, 16.713], [-11.619, 7.771, 16.594], [-10.475, 5.233, 16.675], [-14.408, 7.83, 16.678], [-13.297, 5.212, 16.67], [-3.438, 4.281, 19.005], [-1.761, 6.857, 19.006], [-6.234, 4.279, 19.018], [-4.557, 6.836, 19.0], [-9.044, 4.254, 19.011], [-7.341, 6.839, 19.001], [-11.824, 4.28, 19.0], [-10.152, 6.824, 18.994], [-14.615, 4.287, 19.003], [-12.945, 6.833, 18.99], [-3.074, 5.872, 21.346], [-1.937, 3.325, 21.346], [-5.868, 5.872, 21.346], [-4.732, 3.325, 21.346], [-8.663, 5.872, 21.346], [-7.526, 3.325, 21.346], [-11.457, 5.872, 21.346], [-10.32, 3.325, 21.346], [-14.251, 5.872, 21.346], [-13.115, 3.325, 21.346], [-2.9, 7.57, 23.699], [-1.764, 5.023, 23.699], [-5.695, 7.57, 23.699], [-4.558, 5.023, 23.699], [-8.489, 7.57, 23.699], [-7.352, 5.023, 23.699], [-11.284, 7.57, 23.699], [-10.147, 5.023, 23.699], [-14.078, 7.57, 23.699], [-12.941, 5.023, 23.699]]}, "run_times": ["search of a film's placings with PET-MAD (120 atoms): 72 s on 16 vCPUs (AMD EPYC).", "r²SCAN+rVV10 relaxation of a slab, 5 runs (40 to 120 atoms): 48 to 261 s each on 16 vCPUs (AMD EPYC, Intel Xeon).", "r²SCAN+rVV10 levels of a slab (120 atoms): 192 s on 16 vCPUs (Intel Xeon)."]}